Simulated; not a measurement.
{"formula": "YAgSe2", "space_group": "P2_12_12_1", "property": "second-order optical susceptibility", "method": {"name": "r²SCAN perturbation theory to third order, for the electrons at low frequency with the ions held", "program": "The DFT code, with our own scripts for the figures over directions", "known_error": "In our tests on 17 crystals with gaps over 1.5 eV in r²SCAN, a main entry was typically 15% from the one measured with infrared light and at worst 3 times it, in NaNO₂, and small entries were far rougher."}, "notes": ["The response has local fields but no excitons, and keeps r²SCAN's own gap, which is about 1.6 eV on its k-mesh, though a mesh can miss the band edges.", "d is half of χ⁽²⁾, in Voigt's notation with x, y and z along a, b and c. Symmetry, and Kleinman's at low frequency, gives the entries that aren't listed, and all change sign in the inverted crystal.", "A powder's d is Kurtz and Perry's root mean square over orientations, which ignores phase matching. The largest d is a size, without its sign.", "The remaining notes are on the crystal's structure and ground state.", "A real form can lie above another if it is made at high pressure or temperature. DFT can also misrank two forms, as r²SCAN puts rutile above anatase, and hcp Co above bcc.", "r²SCAN puts Cu's and Ag's filled d levels too high, so such a compound's gap is typically 0.6 to 1.1 eV too narrow, and can close."], "structure": {"cell": {"a": 4.243, "b": 6.821, "c": 13.787}, "sites": [["Ag", "4a", 0.005, 0.2051, 0.3743], ["Y", "4a", 0.2302, 0.7055, 0.3725], ["Se", "4a", 0.2305, 0.5905, 0.7262], ["Se", "4a", 0.2349, 0.991, 0.5258]], "relaxed_in": "r²SCAN", "starting_structure": "a calculated one from the Materials Project"}, "values": {"powder_d_pm_per_V": 0.64, "largest_d_with_pump_and_harmonic_polarised_alike_pm_per_V": 0.88, "light_polarised_for_that_d": "at θ = 55° from z and φ = 45° from x", "d_pm_per_V": {"d14": -0.76}, "refractive_indices_for_light_polarised": {"along a": 2.674, "along b": 2.802, "along c": 2.801}, "miller_ratio_pm_per_V": 0.002}, "ground_state": {"method": "r²SCAN", "program": "dft", "energy_above_hull_meV_per_atom": 10, "magnetic_order": "none"}, "notes_on_the_results": {"notes": ["Miller's ratio is the powder's d over the cube of the mean linear susceptibility. The run bounds its own numerical error at 0.01 pm/V in an entry of d.", "The remaining notes are on the crystal's structure and ground state.", "The crystal lies 10 meV per atom above another structure of this formula, one built by analogy with a form of YAgTe₂, in space group P-42_1m."]}, "run_times": {"this_property": ["r²SCAN DFPT Raman tensors and χ⁽²⁾ with their ground state (16 atoms, 48 k-points, 336-point k-mesh for the density and further k-points of its own for the field's response): 12 min on 16 vCPUs (AMD EPYC)."]}}